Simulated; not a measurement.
{"formula": "Pb2CdUO6", "space_group": "P2_1/c", "property": "effective masses", "method": {"name": "r²SCAN without spin–orbit coupling or phonons, as the bare bands' conductivity masses, averaged over each edge's carriers at 300 K", "program": "The DFT code and BoltzTraP2 26.3.1"}, "notes": ["A carrier's mass is the harmonic mean over directions.", "The distance to the next band is the least at one k-point, among the states within 0.1 eV of the edge.", "In reality an actinide's 5f bands are much changed by spin–orbit coupling and by correlation, which are left out, so the figures for any edge that is made of them are only a rough guide.", "Coordinates of k are in the reciprocal axes of the conventional cell.", "The remaining notes are on the crystal's structure and ground state.", "Where empty 5f levels set the gap, that in r²SCAN can be far narrower than a hybrid functional's, and we haven't tested it against measurement.", "With spin–orbit coupling a gap in r²SCAN is usually too narrow, so it needn't be nearer the real one than the gap without."], "caution": "Some of these results are doubtful; see the notes after them.", "values": {"electron_mass_mₑ": 25, "electron_masses_by_direction_mₑ": {"at 12° from the normal to the ab plane": 20, "along b": 21, "at 12° from a": 43}, "electron_density_of_states_mass_mₑ": 24, "effective_density_of_conduction_states_at_300_K_per_cm3": 2.9e+21, "conduction_bottom_at": "near k = (0, 0.26, 0)", "distance_to_the_next_conduction_band_eV": 0.0, "hole_mass_mₑ": 1.4, "hole_masses_by_direction_mₑ": {"at 10° from the normal to the bc plane": 1.3, "at 10° from c": 1.4, "along b": 1.8}, "hole_density_of_states_mass_mₑ": 2.9, "effective_density_of_valence_states_at_300_K_per_cm3": 1.2e+20, "valence_top_at": "Γ", "distance_to_the_next_valence_band_eV": 0.0}, "structure": {"cell": {"a": 5.884, "b": 6.1, "c": 10.408, "beta": 124.46}, "sites": [["Pb", "4e", 0.2453, 0.0462, 0.7341], ["Cd", "2a", 0, 0, 0], ["U", "2d", 0.5, 0, 0.5], ["O", "4e", 0.1672, 0.1742, 0.4751], ["O", "4e", 0.2774, 0.7255, 0.4518], ["O", "4e", 0.3497, 0.0415, 0.2577]], "relaxed_in": "r²SCAN", "starting_structure": "a calculated one from the Materials Project"}, "ground_state": {"method": "r²SCAN", "program": "dft", "energy_above_hull_meV_per_atom": 20, "magnetic_order": "none"}, "notes_on_the_results": {"notes": ["The conduction band comes within 0.02 eV of its bottom at Γ too.", "With spin–orbit coupling the valence top is at the zone-boundary point k = (0.5, 0.5, −0.5), so the holes' masses may differ from these."], "on_the_method": {"known_error": "We have no test on bands as narrow as its electrons', whose masses depend strongly on the functional, and whose real carriers often hop as small polarons."}}, "run_times": {"this_property": ["r²SCAN single point with band energies, 6 runs (20 atoms, 36 k-points): from 13 s (bands at 63 k-points) to 37 s (bands at 320 k-points) on 16 vCPUs (AMD EPYC), summing to 2.8 min.", "r²SCAN single point with band energies (20 atoms, 36 k-points, bands at 1 k-point): 23 s on 4 vCPUs (AMD EPYC).", "BoltzTraP2, band interpolation and Boltzmann transport (20 atoms, 6 bands, 669 irreducible k-points): 24 s on 4 vCPUs (Intel Xeon).", "Together these used 48 vCPU-minutes."]}}